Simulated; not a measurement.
{"formula": "RbGeI3", "space_group": "P2_12_12_1", "property": "refractive index and optical absorption", "method": {"name": "r²SCAN+rVV10 by independent particles, moved to HSE06's gap, without excitons, local fields, phonons or spin–orbit coupling", "program": "dft", "known_error": "In our tests on 54 crystals with direct gaps over 1.2 eV, it missed the refractive index measured below the gap by 3% on average, while Abbe numbers were about a quarter too high, and absorption near the edge was often only half the measured."}, "notes": ["If p, d or f levels of I form a band edge, spin–orbit coupling mixes them, which can shrink the spread between polarisations.", "The onsets share the error of HSE06's gap. In our tests on 31 oxides and halides of Zn, Cd, Ga, In, Ge, Sn or Sb, HSE06's gap was nearly always narrower than the measured one, by 0.55 eV on average.", "If this is a halide perovskite, its gap with the coupling is far too narrow: in our tests by 0.5 eV with germanium, and in static cubic cells by 1.1 to 2.1 with tin and 1.5 with lead.", "Coordinates of k are in the reciprocal axes of the conventional cell.", "The remaining notes are on the crystal's structure and ground state.", "The gap of a halide in r²SCAN+rVV10 is typically 25 to 35% too narrow, by our tests.", "With spin–orbit coupling a gap in r²SCAN+rVV10 is usually too narrow, so it needn't be nearer the real one than the gap without."], "caution": "Some of these results are doubtful; see the notes after them.", "values": {"refractive_index_at_long_wavelengths": 2.35, "electronic_permittivity": 5.53, "refractive_index_at_589_nm": 2.54, "refractive_index_at_589_nm_by_polarisation": {"along a": 2.62, "along b": 2.52, "along c": 2.49}, "birefringence_at_long_wavelengths": 0.079, "birefringence_at_589_nm": 0.123, "abbe_number": 8.5, "onset_of_direct_absorption_at_1_per_μm_eV": 2.96, "onset_above_band_gap_eV": 0.16, "onset_of_direct_absorption_at_10_per_μm_eV": 3.43, "direct_absorption_at_589_nm_per_μm": 0, "efficiency_of_an_ideal_solar_cell_0.5_μm_thick_by_direct_absorption_percent": 4.7}, "structure": {"cell": {"a": 4.482, "b": 10.151, "c": 16.785}, "sites": [["Rb", "4a", 0.0046, 0.1717, 0.3295], ["Ge", "4a", 0.0304, 0.4088, 0.9383], ["I", "4a", 0.0081, 0.7751, 0.3874], ["I", "4a", 0.0068, 0.5412, 0.7899], ["I", "4a", 0.0119, 0.417, 0.5014]], "relaxed_in": "r²SCAN+rVV10", "starting_structure": "a calculated one from the Materials Project"}, "ground_state": {"method": "r²SCAN+rVV10", "program": "dft", "energy_above_hull_meV_per_atom": 0, "magnetic_order": "none"}, "notes_on_the_results": {"notes": ["Every transition is moved up by 0.45 eV, which makes the least direct gap 2.94 eV, as in HSE06. The band gap in HSE06 is 2.81 eV, and without phonons nothing is absorbed between the two.", "The transition across r²SCAN+rVV10's least direct gap, at a point near k = (0, 0.39, 0), is allowed: its Kane energy 2|p|²/m is 1.06 eV, as a mean over polarisations (0.00 along a, 2.4 along b and 0.76 along c). That is summed over the 2 transitions within about 0.03 eV of the lowest.", "Some polarisation reaches 1 per μm at 2.94 eV, and at 3.15 eV all of them do, a spread of 0.21 eV. By axis, it is first reached at 3.15 eV along a, 2.94 eV along b and 3.00 eV along c.", "Up to 10 eV, the mean ε₂, smoothed by 0.1 eV, has peaks of 10 at 4.1 eV, 11 at 4.9 eV and 4.7 at 8.3 eV.", "Sunlight (AM1.5G) offers 3.0 mA/cm² above the band gap of 2.81 eV, of which a film 500 nm thick on a mirror, with no reflection at its front, absorbs 2.0 by direct transitions. With only the radiative loss of a perfect absorber with that gap, a film's efficiency would be 4.7%.", "Spin–orbit coupling, which is left out, narrows the least direct gap by 0.18 eV, and may move the onsets by as much.", "The remaining notes are on the crystal's structure and ground state.", "The ground state's band edges weren't searched for again with spin–orbit coupling, so its gap with that may be too wide."]}, "run_times": {"this_property": ["HSE06 single point with band energies (20 atoms, 18 k-points, bands at 9 k-points): 67 s on 32 vCPUs (AMD EPYC).", "r²SCAN+rVV10 single point with independent-particle optics (20 atoms, 30 k-points, 276 bands, k·p interpolation between the k-points): 3.9 min on 4 vCPUs (AMD EPYC).", "r²SCAN+rVV10 single point with independent-particle optics (20 atoms, 30 k-points, 1 k-point for the optics, 43 empty bands): 2.5 min on 4 vCPUs (AMD EPYC).", "Together these used 61 vCPU-minutes."]}}